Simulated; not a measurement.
{"material": "amorphous SiO₂/largely crystalline HfO₂ with an oxide layer of 50% Bi and 50% Zr", "family": "dipole layers between amorphous silica and largely crystalline hafnia", "design": {"dopant": "Bi", "codopant": "Zr", "share": 50}, "added_cations_1e14_per_cm2": {"Bi": 3.63, "Zr": 3.63}, "method": "Learned potentials made this structure. NEP89 quenched the two films, and PET-MAD relaxed them, and then, with every mass set to 25 u, melted the middle of the stack at 5000 K, held it at 3200 K for 4.5 ps, cooled it to 1400 K in 9 ps and then to 100 K, and relaxed it. r²SCAN at 500 eV (PAW, Γ point, dipole correction) then relaxed it for up to 12 steps, towards 0.12 eV/Å. Atoms tagged 0 stayed where the potentials put them, and those tagged 2 moved as one body. The undoped stacks' and crystalline oxides' values were calculated beforehand in the DFT code, with the same PAW files. A threshold shift is the vacuum step of a blank, which is the same stack with a layer of HfO₂, less this stack's.", "check_against_measurements": "This method missed its check: for six elements, differences between mean shifts were 0.32 V off, where 0.25 was allowed and predicting no change gives 0.44. That supports a large change's direction, and not its size. The other quantities are unchecked. No measured shift was compared for Bi. No measured shift was compared for Zr.", "limits": "There is no silicon channel, gate metal or fixed charge, and the layer was put at the interface by hand. The potentials have no explicit long-range electrostatics. PET-MAD's energies favour large dipoles more than r²SCAN's do, so it probably exaggerates differences between layers. The slab's free faces can set its gap. The melt's height is fixed by an assumed volume for each oxide, which the added thickness mostly repeats.", "note": "This is one small glass. Its step scatters from glass to glass by 0.6 to 1.2 V, depending on the layer, so only the mean of many is a prediction. A state's shares are as the DFT code divides it among the atoms, and another division would give other shares.", "zero_of_the_shifts": "The blank only adds HfO₂ to HfO₂, which should shift nothing, yet its vacuum step lies 0.26 ± 0.05 V from that of the stack with no layer, for an unknown cause. So the zero of these shifts is unsure by about that much, and those from the blank were mostly more negative than the measured ones.", "threshold_shift_of_all_cells_V": {"mean": -0.333, "standard_error": 0.068, "cells": 127, "mean_from_the_stack_with_no_layer": -0.069}, "r2SCAN": {"vacuum_step_hafnia_less_silica_eV": -0.235, "slab_gap_eV": 3.516, "highest_filled_state_shares": {"Si": 0.0, "O": 0.95, "Hf": 0.04, "Bi": 0.01, "Zr": 0.01}, "lowest_empty_state_shares": {"Si": 0.0, "O": 0.41, "Hf": 0.03, "Bi": 0.5, "Zr": 0.05}, "threshold_shift_V": -1.365, "largest_force_left_eV_per_angstrom": 0.201, "dopants": {"Bi": {"effective_coordination_number": 3.58, "oxygen_bond_angstrom": 2.174, "share_of_its_oxygens_on_Si": 0.08, "share_of_its_oxygens_on_Hf": 0.69}, "Zr": {"effective_coordination_number": 5.92, "oxygen_bond_angstrom": 2.109, "share_of_its_oxygens_on_Si": 0.0, "share_of_its_oxygens_on_Hf": 0.88}}, "Si_O_Si_bridges": 47, "oxygens_on_one_Si": 2, "O_O_bonds": 0}, "structure_from_the_learned_potentials": {"cell_angstrom": [10.5, 10.5, 29.0], "elements": "Si Si Si Si O Si O O O O O O O O Si O Si O O O O Si Si O Si O Si Si O Si O Si O O Si O O Si Si O Si O O O Si O Si O O O O O O O O Si O O O Si O O O O O O Si O O O Si O O O O Hf Hf Hf O O Hf O Hf O Hf O O Hf O O Hf Hf O O Hf Hf O O Hf Hf O O O O Hf O O Hf O Hf O O Hf O O O O O O O Hf O O O O Hf Hf O O O O O Hf Hf O O O O O O O O Hf Hf Bi O O Zr Zr O O O O O Zr Bi O O O O O O Zr O Bi Bi", "tags": "1011010101001010100110011001000000101001000111001101111100101101010111101222222221111221111221211111112211122121212122121112112122111222121222221111111111111111111111", "positions_angstrom": [[5.184, 9.937, 11.515], [0.029, 0.477, 6.045], [3.875, 1.991, 11.522], [1.373, 1.177, 9.74], [0.359, 4.674, 5.406], [9.304, 2.614, 10.887], [9.82, 3.483, 7.428], [8.604, 1.255, 11.505], [0.684, 6.24, 7.616], [4.325, 6.644, 15.121], [0.181, 1.954, 5.394], [3.672, 9.9, 7.698], [10.192, 7.656, 9.818], [10.15, 7.222, 5.417], [4.384, 3.898, 9.346], [7.643, 7.976, 5.495], [10.269, 6.266, 8.941], [6.54, 6.491, 7.293], [8.519, 3.264, 5.125], [4.934, 10.241, 9.944], [1.316, 8.369, 11.887], [5.299, 6.483, 8.305], [2.772, 0.63, 7.096], [1.293, 4.738, 12.269], [8.267, 10.185, 11.155], [7.267, 3.893, 7.348], [9.726, 9.904, 8.566], [1.901, 5.138, 10.804], [4.418, 3.445, 7.797], [9.18, 8.419, 5.922], [9.658, 9.838, 5.246], [4.358, 3.107, 6.226], [4.987, 6.878, 5.214], [2.139, 1.494, 8.324], [10.208, 5.025, 12.736], [1.559, 10.446, 6.254], [4.144, 8.694, 11.943], [0.732, 6.16, 5.986], [6.57, 6.749, 5.705], [5.217, 7.954, 8.938], [3.713, 6.039, 5.877], [9.44, 8.628, 7.541], [3.912, 6.239, 7.481], [4.825, 2.696, 10.357], [4.164, 9.176, 9.016], [2.835, 6.46, 11.102], [8.556, 4.02, 8.302], [9.779, 0.637, 7.49], [4.735, 0.793, 12.273], [9.859, 6.525, 12.139], [2.232, 6.563, 5.484], [0.264, 2.248, 10.258], [5.303, 5.27, 9.417], [6.785, 9.748, 11.714], [8.384, 3.172, 9.664], [10.289, 7.921, 11.452], [7.074, 5.351, 5.054], [8.817, 5.601, 8.625], [9.39, 3.779, 12.022], [9.993, 3.36, 5.817], [0.571, 5.277, 9.926], [2.549, 1.233, 10.882], [3.708, 4.437, 5.529], [0.556, 10.253, 9.502], [3.584, 1.677, 6.137], [9.876, 5.122, 14.293], [7.146, 3.866, 5.723], [2.884, 4.188, 9.949], [2.806, 8.657, 9.726], [8.426, 10.009, 9.543], [2.773, 8.083, 11.229], [5.812, 2.971, 5.493], [0.439, 5.08, 20.217], [0.825, 6.544, 23.893], [7.828, 6.544, 23.886], [4.328, 10.425, 22.415], [6.077, 2.59, 23.516], [7.827, 10.427, 22.417], [6.077, 4.06, 22.123], [9.58, 6.588, 21.93], [9.576, 2.589, 23.522], [2.683, 7.508, 17.547], [2.72, 1.069, 19.739], [4.91, 2.232, 15.795], [9.378, 5.77, 16.158], [6.078, 6.588, 21.93], [9.578, 4.06, 22.132], [0.828, 4.081, 18.478], [6.233, 9.536, 17.694], [4.316, 5.528, 20.365], [7.886, 8.495, 17.198], [7.828, 5.175, 22.412], [7.823, 3.737, 23.943], [7.694, 4.605, 16.259], [0.828, 5.177, 22.418], [4.472, 2.939, 17.704], [7.663, 7.953, 19.526], [4.76, 7.874, 19.67], [6.085, 5.931, 15.9], [0.586, 9.121, 18.574], [3.346, 1.156, 17.801], [6.372, 6.767, 17.68], [2.574, 1.34, 21.933], [2.576, 9.313, 22.132], [9.618, 1.317, 19.765], [1.086, 2.377, 19.592], [0.714, 10.477, 20.256], [0.825, 10.427, 22.418], [6.079, 1.337, 21.932], [6.107, 6.17, 19.624], [2.574, 6.591, 21.934], [7.874, 7.126, 15.651], [4.327, 5.176, 22.414], [4.123, 2.66, 19.75], [4.329, 6.542, 23.888], [9.416, 10.296, 18.354], [9.576, 9.312, 22.126], [4.328, 3.735, 23.941], [4.591, 0.168, 20.329], [6.078, 9.309, 22.126], [6.149, 2.318, 20.113], [7.651, 0.257, 20.329], [7.862, 5.473, 20.375], [0.827, 1.294, 23.893], [6.164, 4.151, 18.895], [9.508, 6.47, 19.715], [2.577, 2.589, 23.518], [0.322, 1.882, 15.083], [7.826, 8.986, 23.943], [0.824, 8.987, 23.944], [2.6, 9.543, 18.987], [2.42, 3.405, 17.052], [2.896, 6.955, 19.706], [2.576, 7.839, 23.52], [4.328, 8.984, 23.942], [0.827, 3.737, 23.946], [4.67, 4.807, 16.896], [7.827, 1.294, 23.892], [2.486, 5.288, 18.648], [4.326, 1.293, 23.887], [2.577, 4.062, 22.129], [9.577, 1.34, 21.936], [6.078, 7.838, 23.516], [9.576, 7.838, 23.516], [4.117, 5.17, 13.35], [3.585, 3.025, 12.705], [0.842, 7.59, 19.852], [7.872, 3.255, 17.801], [9.747, 0.804, 16.346], [9.335, 4.942, 18.179], [2.65, 4.579, 14.71], [7.963, 2.017, 16.081], [0.78, 5.361, 16.641], [6.243, 1.826, 18.201], [6.15, 9.414, 19.629], [6.515, 2.38, 14.549], [9.682, 7.536, 17.762], [9.778, 2.348, 17.881], [8.157, 2.755, 19.87], [1.112, 10.016, 16.791], [8.643, 9.759, 15.862], [9.313, 9.146, 11.843], [2.821, 5.663, 16.563], [5.933, 4.498, 14.277], [3.302, 9.602, 16.974], [2.362, 2.446, 15.067]]}, "structure_after_r2SCAN": {"cell_angstrom": [10.5, 10.5, 29.0], "elements": "Si Si Si Si O Si O O O O O O O O Si O Si O O O O Si Si O Si O Si Si O Si O Si O O Si O O Si Si O Si O O O Si O Si O O O O O O O O Si O O O Si O O O O O O Si O O O Si O O O O Hf Hf Hf O O Hf O Hf O Hf O O Hf O O Hf Hf O O Hf Hf O O Hf Hf O O O O Hf O O Hf O Hf O O Hf O O O O O O O Hf O O O O Hf Hf O O O O O Hf Hf O O O O O O O O Hf Hf Bi O O Zr Zr O O O O O Zr Bi O O O O O O Zr O Bi Bi", "tags": "1011010101001010100110011001000000101001000111001101111100101101010111101222222221111221111221211111112211122121212122121112112122111222121222221111111111111111111111", "positions_angstrom": [[5.226, 9.892, 11.509], [0.029, 0.477, 6.045], [3.948, 1.932, 11.45], [1.401, 1.132, 9.738], [0.359, 4.674, 5.406], [9.334, 2.564, 10.871], [9.82, 3.483, 7.428], [8.648, 1.198, 11.502], [0.684, 6.24, 7.616], [4.612, 6.226, 15.415], [0.181, 1.954, 5.394], [3.672, 9.9, 7.698], [10.211, 7.581, 9.871], [10.15, 7.222, 5.417], [4.436, 3.877, 9.342], [7.643, 7.976, 5.495], [10.296, 6.218, 8.965], [6.54, 6.491, 7.293], [8.519, 3.264, 5.125], [4.975, 10.212, 9.939], [1.359, 8.311, 11.905], [5.299, 6.483, 8.305], [2.772, 0.63, 7.096], [1.395, 4.654, 12.244], [8.309, 10.122, 11.173], [7.267, 3.893, 7.348], [9.726, 9.904, 8.566], [1.971, 5.09, 10.792], [4.418, 3.445, 7.797], [9.18, 8.419, 5.922], [9.658, 9.838, 5.246], [4.358, 3.107, 6.226], [4.987, 6.878, 5.214], [2.139, 1.494, 8.324], [10.335, 4.9, 12.749], [1.559, 10.446, 6.254], [4.181, 8.659, 11.941], [0.732, 6.16, 5.986], [6.57, 6.749, 5.705], [5.22, 7.952, 8.927], [3.713, 6.039, 5.877], [9.44, 8.628, 7.541], [3.912, 6.239, 7.481], [4.897, 2.63, 10.278], [4.169, 9.172, 9.018], [2.893, 6.42, 11.074], [8.556, 4.02, 8.302], [9.779, 0.637, 7.49], [4.792, 0.757, 12.244], [9.953, 6.435, 12.234], [2.232, 6.563, 5.484], [0.292, 2.194, 10.251], [5.342, 5.258, 9.401], [6.825, 9.685, 11.712], [8.413, 3.142, 9.652], [10.331, 7.834, 11.508], [7.074, 5.351, 5.054], [8.817, 5.601, 8.625], [9.452, 3.72, 11.999], [9.993, 3.36, 5.817], [0.629, 5.217, 9.912], [2.609, 1.157, 10.837], [3.708, 4.437, 5.529], [0.575, 10.214, 9.476], [3.584, 1.677, 6.137], [10.133, 4.801, 14.315], [7.146, 3.866, 5.723], [2.939, 4.15, 9.92], [2.824, 8.645, 9.739], [8.444, 9.972, 9.556], [2.812, 8.033, 11.232], [5.812, 2.971, 5.493], [0.837, 4.234, 20.222], [1.279, 5.65, 23.917], [8.283, 5.649, 23.91], [4.782, 9.531, 22.44], [6.531, 1.695, 23.54], [8.282, 9.533, 22.441], [6.532, 3.166, 22.147], [10.034, 5.694, 21.954], [10.031, 1.695, 23.547], [2.796, 6.87, 17.625], [3.204, 0.319, 19.741], [5.535, 1.809, 15.773], [9.717, 5.077, 16.284], [6.533, 5.693, 21.954], [10.032, 3.166, 22.156], [1.221, 3.245, 18.504], [6.761, 8.697, 17.756], [4.729, 4.628, 20.396], [8.5, 7.933, 17.164], [8.282, 4.28, 22.437], [8.278, 2.843, 23.967], [7.938, 3.804, 16.152], [1.282, 4.282, 22.443], [4.958, 2.262, 17.697], [8.158, 7.076, 19.761], [5.147, 6.992, 19.698], [6.382, 5.39, 16.027], [1.149, 8.242, 18.576], [3.858, 0.443, 17.747], [6.919, 5.919, 17.858], [3.028, 0.446, 21.958], [3.031, 8.419, 22.156], [10.015, 0.372, 19.786], [1.612, 1.578, 19.6], [1.146, 9.63, 20.263], [1.28, 9.533, 22.443], [6.534, 0.443, 21.957], [6.544, 5.238, 19.689], [3.028, 5.697, 21.959], [8.233, 6.466, 15.756], [4.782, 4.281, 22.438], [4.6, 1.846, 19.759], [4.783, 5.648, 23.913], [9.872, 9.378, 18.305], [10.031, 8.417, 22.151], [4.782, 2.84, 23.966], [5.131, -0.645, 20.321], [6.532, 8.415, 22.15], [6.563, 1.322, 20.095], [8.112, -0.635, 20.33], [8.316, 4.546, 20.403], [1.281, 0.4, 23.918], [6.582, 3.285, 18.867], [9.884, 5.662, 19.775], [3.032, 1.695, 23.543], [0.876, 1.266, 15.116], [8.28, 8.091, 23.968], [1.278, 8.093, 23.968], [3.091, 8.857, 18.987], [2.88, 2.709, 17.04], [3.304, 6.079, 19.85], [3.03, 6.945, 23.544], [4.782, 8.09, 23.967], [1.282, 2.843, 23.97], [5.013, 4.218, 16.996], [8.282, 0.4, 23.917], [2.852, 4.541, 18.686], [4.781, 0.398, 23.912], [3.032, 3.167, 22.154], [10.031, 0.446, 21.96], [6.532, 6.943, 23.54], [10.031, 6.944, 23.54], [4.345, 4.966, 13.434], [3.643, 3.002, 12.574], [1.257, 6.785, 19.941], [8.313, 2.399, 17.851], [10.338, 0.099, 16.338], [9.666, 4.094, 18.176], [2.964, 4.147, 14.77], [8.573, 1.299, 16.117], [1.112, 4.556, 16.678], [6.688, 0.997, 18.147], [6.614, 8.443, 19.682], [7.215, 2.258, 14.671], [10.104, 6.696, 17.77], [10.271, 1.494, 17.976], [8.566, 1.841, 19.87], [1.59, 9.33, 16.794], [9.223, 9.076, 15.756], [9.341, 9.068, 11.86], [3.136, 5.049, 16.67], [6.172, 4.274, 14.21], [3.73, 8.926, 16.954], [2.847, 1.967, 15.012]]}, "run_times": ["melt and quench of 2 cells with the learned potential PET-MAD, 64 runs (166 atoms): 2,964 to 5,564 s each on 4 vCPUs (AMD EPYC).", "r²SCAN relaxation, 128 runs (166 atoms): 110 to 725 s each on 16 vCPUs (AMD EPYC, Intel Xeon).", "HSE06 single point, 4 runs (166 atoms): 494 to 808 s each on 16 vCPUs (AMD EPYC, Intel Xeon)."]}